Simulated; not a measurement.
{"formula": "Bi2MoO6", "space_group": "Pbca", "property": "effective masses", "method": {"name": "r²SCAN without spin–orbit coupling or phonons, as the bare bands' conductivity masses, averaged over each edge's carriers at 300 K", "program": "The DFT code and BoltzTraP2 26.3.1"}, "notes": ["A carrier's mass is the harmonic mean over directions.", "The distance to the next band is the least at one k-point, among the states within 0.1 eV of the edge.", "Spin–orbit coupling on its heavy atoms can change the masses markedly.", "Values are capped at 50 mₑ. A heavier mass is only rough, and the interpolation's noise can make it far too light.", "Coordinates of k are in the reciprocal axes of the conventional cell.", "The remaining notes are on the crystal's structure and ground state.", "A real form can lie above another if it is made at high pressure or temperature. DFT can also misrank two forms, as r²SCAN puts rutile above anatase, and hcp Co above bcc."], "caution": "Some of these results are doubtful; see the notes after them.", "values": {"electron_mass_mₑ": 0.37, "electron_masses_by_direction_mₑ": {"along a": 0.22, "along c": 0.29, "along b": "over 50"}, "electron_density_of_states_mass_mₑ": 0.99, "effective_density_of_conduction_states_at_300_K_per_cm3": 2.5e+19, "conduction_bottom_at": "Γ", "distance_to_the_next_conduction_band_eV": 0.0, "hole_mass_mₑ": 2.7, "hole_masses_by_direction_mₑ": {"along b": 2.3, "along a": 2.7, "along c": 3.1}, "hole_density_of_states_mass_mₑ": 8.7, "effective_density_of_valence_states_at_300_K_per_cm3": 6.4e+20, "valence_top_at": "near k = (0.44, 0, 0.4)", "distance_to_the_next_valence_band_eV": 0.0}, "structure": {"cell": {"a": 5.352, "b": 16.7, "c": 5.354}, "sites": [["Bi", "8c", 0.033, 0.1725, 0.4792], ["Mo", "4a", 0, 0, 0], ["O", "8c", 0.0112, 0.61, 0.4302], ["O", "8c", 0.2143, 0.5166, 0.7861], ["O", "8c", 0.2284, 0.7502, 0.7439]], "relaxed_in": "r²SCAN", "starting_structure": "a calculated one from the Materials Project"}, "ground_state": {"method": "r²SCAN", "program": "dft", "energy_above_hull_meV_per_atom": 57, "magnetic_order": "none"}, "notes_on_the_results": {"notes": ["Electrons, whose edge lies at Γ: 0.22 mₑ along a, 0.29 along c and 52 along b, with a harmonic mean of 0.37. Their density-of-states mass, with all bands and valleys, is 0.99 mₑ. Two bands meet at the edge, to within 5 meV.", "HSE06 puts the valence top near k = (0.33, 0, 0.33), so the holes' masses may differ from these.", "The gap of these bands, 0.48 eV, is well under HSE06's with spin–orbit coupling, 1.04, so a light band's mass is probably too light.", "The remaining notes are on the crystal's structure and ground state.", "The crystal lies 57 meV per atom above another structure of this formula, a measured one (COD 9011351) in space group Pca2_1.", "The ground state's band edges weren't searched for again with spin–orbit coupling, so its gap with that may be too wide.", "In r²SCAN, a gap as narrow as this crystal's is often half the real one, or less."], "on_the_method": {"known_error": "These bands' gap is far from HSE06's, which our tests don't cover, and a light band's mass can then be off by a factor of two or more."}}, "run_times": {"this_property": ["r²SCAN single point with band energies, 7 runs (36 atoms, 50 k-points): from 11 s (bands at 1 k-point) to 1.9 min (bands at 248 k-points) on 16 vCPUs (AMD EPYC), summing to 8.3 min.", "BoltzTraP2, band interpolation and Boltzmann transport (36 atoms, 10 bands, 685 irreducible k-points): 16 s on 4 vCPUs (AMD EPYC).", "Together these used 2.2 vCPU-hours."]}}